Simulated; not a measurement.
{"formula": "Li3Fe2Cl8", "space_group": "C2/m", "property": "magnetic ground state among collinear orders", "method": {"name": "r²SCAN+U (U = 2.5 eV on Fe)", "program": "dft", "known_error": "On oxides and halides with a U in our tests, it told rightly whether a magnet has a net moment or is an antiferromagnet in 158 of 184, missed measured ordered moments by 0.3 μB on average, and gave an order to 10 of 11 that really have none. Its competing phases and elements may have used any of our builds. Put on one zero, their energies agreed within 0.13 meV per atom in nine of ten, but about one magnetic run in fifty ended in another state."}, "notes": ["The moments are spins alone, and a site's is that within a sphere whose radius is about 0.4 of its atom's shortest bond.", "A label such as Cl1 counts that element's sites, in the structure's order."], "caution": "Some of these results are doubtful; see the notes after them.", "structure": {"cell": {"a": 12.599, "b": 7.419, "c": 6.398, "beta": 110.66}, "sites": [["Li", "2a", 0, 0, 0], ["Li", "4h", 0, 0.264, 0.5], ["Fe", "4i", 0.3168, 0, 0.8697], ["Cl", "4i", 0.1208, 0, 0.7447], ["Cl", "4i", 0.3735, 0, 0.2478], ["Cl", "8j", 0.1213, 0.2496, 0.253]], "relaxed_in": "r²SCAN+U (U = 2.5 eV on Fe)", "starting_structure": "a calculated one from the Alexandria database"}, "values": {"magnetic_order": "ferromagnetic", "kind_of_order_is_decided_in_this_method": false, "net_moment_μB_per_formula_unit": 9.0, "magnetisation_T": 0.37, "site_moments_μB": {"Fe": 3.74, "Cl1": 0.07, "Cl2": 0.09, "Cl3": 0.1}, "spin_polarisation_at_fermi_level_percent": -100, "whole_band_gap_of_the_insulating_spin_eV": 5.6, "list_of_orders": [{"order": "parallel spins", "energy_meV_per_magnetic_atom": 0}, {"order": "spins opposed in none of the Fe–Fe pairs at 4.32 Å, half at 4.62 Å, half at 5.78 Å and none at 6.40 Å", "energy_meV_per_magnetic_atom": 2.3}, {"order": "spins opposed in none of the Fe–Fe pairs at 4.32 Å, half at 4.62 Å, half at 5.78 Å and all at 6.40 Å", "energy_meV_per_magnetic_atom": 2.3}, {"order": "spins opposed in none of the Fe–Fe pairs at 4.32 Å, none at 4.62 Å, all at 5.78 Å and all at 6.40 Å", "energy_meV_per_magnetic_atom": 2.4}, {"order": "spins opposed in all of the Fe–Fe pairs at 4.32 Å, none at 4.62 Å, none at 5.78 Å and none at 6.40 Å", "energy_meV_per_magnetic_atom": 8.9}]}, "ground_state": {"method": "r²SCAN+U", "program": "dft", "energy_above_hull_meV_per_atom": 58}, "notes_on_the_results": {"notes": ["By their coarse meshes of k-points, the list's energies can be several meV off.", "The polarisation is averaged over about 0.1 eV, and is negative since it favours the minority spin.", "The magnetic order is undecided, since the lowest states are too close to rank with confidence. One of them has opposed spins and no net moment, and the values are for another.", "This is the lowest state found from 14 collinear starts. The list's distances and energies, per Fe, are from rougher runs with fewer k-points, on the structure relaxed from parallel spins. With the full k-points, and relaxed only where that promised a gain, the best other state lies 2.3 meV per Fe higher. The list leaves out further states, from +3.5 up.", "The electrons with a U may settle in several states, and this is the lowest that a search found in this cell.", "It is a half-metal, with its gap in the majority spin.", "The crystal comes out as a metal with its U, which suits insulators: a U favours moments, and an order of charges or orbitals that would open a gap can be missed."]}}